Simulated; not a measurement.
{"series": "Cd on As's site in different crystals", "what_changes": "the host, in order of its band gap", "about": "These values are gathered from the members' own records, and the series may have further members that aren't given here. A pair of members is compared in the methods that have both. The methods disagree on it if two put it in opposite orders, each by more than any stated margin, and it's otherwise too close to tell if one is within that margin. Signs are counted likewise. A percentage is null where the mean size is within the margin. Agreement between methods doesn't show that they're right.", "quantities": [{"quantity": "the donor level, at which it stops being positive, in eV below the conduction-band bottom", "methods_and_checks": ["Each member is one guest atom in a supercell at one k-point, corrected for the cell's size, and usually by a larger cell in r²SCAN, which in narrow gaps has four. With VASP its structures were searched for in PBEsol and relaxed in r²SCAN, with rVV10 where that is named. The hybrids HSE06 and DD-RSH-CAM, in our DFT code, start mainly from those and from each other's, and r²SCAN's levels are set against HSE06's band edges, so the three aren't independent. Spin–orbit coupling is left out. Where an element has several sites, members may be on different ones. A value that isn't settled is left out, and the members' own records have further doubts. On 104 measured levels r²SCAN was 14% of the gap off on average, which passed our mark. It missed on 3d metals on a site and in Ge. On 105 measured levels HSE06 was 13% of the gap off on average, which passed our mark. It missed on 3d metals on a site, on interstitials and in Ge. On 98 measured levels DD-RSH-CAM was 16% of the gap off on average, which passed our mark. It missed on 3d metals on a site, on interstitials, in Ge, on single acceptors, on interstitial hydrogen and on 3d metals. The tests of the method as it's run here weren't blind: the calculation, and our rules for which values count, were refined after results on those cases had been seen, though nothing was fitted to them. In earlier blind tests against measurement, all three passed our mark on hydrogen and missed it on single donors, and r²SCAN passed it on 3d metals and missed it on single acceptors. A level in the gap is never negative, so the tally of signs says nothing here."], "members": [{"member": "As2Te3 (C2/m)", "note": "It is (+1/−1) in HSE06. None was found in r²SCAN+rVV10 and DD-RSH-CAM.", "HSE06": 0.69}, {"member": "As2Se3 (C2/m)", "note": "None is counted, though there may be one, in r²SCAN+rVV10 and DD-RSH-CAM. It isn't settled in HSE06."}, {"member": "As2Se3 (P2_1/c)", "note": "It is (+1/−1) in each method.", "r²SCAN+rVV10": 1.42, "HSE06": 1.35, "DD-RSH-CAM": 1.39}]}, {"quantity": "the acceptor level, at which it turns negative, in eV above the valence-band top", "methods_and_checks": ["Each member is one guest atom in a supercell at one k-point, corrected for the cell's size, and usually by a larger cell in r²SCAN, which in narrow gaps has four. With VASP its structures were searched for in PBEsol and relaxed in r²SCAN, with rVV10 where that is named. The hybrids HSE06 and DD-RSH-CAM, in our DFT code, start mainly from those and from each other's, and r²SCAN's levels are set against HSE06's band edges, so the three aren't independent. Spin–orbit coupling is left out. Where an element has several sites, members may be on different ones. A value that isn't settled is left out, and the members' own records have further doubts. On 104 measured levels r²SCAN was 14% of the gap off on average, which passed our mark. It missed on 3d metals on a site and in Ge. On 105 measured levels HSE06 was 13% of the gap off on average, which passed our mark. It missed on 3d metals on a site, on interstitials and in Ge. On 98 measured levels DD-RSH-CAM was 16% of the gap off on average, which passed our mark. It missed on 3d metals on a site, on interstitials, in Ge, on single acceptors, on interstitial hydrogen and on 3d metals. The tests of the method as it's run here weren't blind: the calculation, and our rules for which values count, were refined after results on those cases had been seen, though nothing was fitted to them. In earlier blind tests against measurement, all three passed our mark on hydrogen and missed it on single donors, and r²SCAN passed it on 3d metals and missed it on single acceptors. A level in the gap is never negative, so the tally of signs says nothing here."], "members": [{"member": "As2Te3 (C2/m)", "note": "It is (+1/−1) in HSE06. A hydrogen-like model gives it in r²SCAN+rVV10 and DD-RSH-CAM.", "r²SCAN+rVV10": 0.0, "HSE06": 0.04, "DD-RSH-CAM": 0.0}, {"member": "As2Se3 (C2/m)", "note": "A hydrogen-like model gives it in r²SCAN+rVV10 and DD-RSH-CAM. It isn't settled in HSE06.", "r²SCAN+rVV10": 0.0, "DD-RSH-CAM": 0.0}, {"member": "As2Se3 (P2_1/c)", "note": "It is (+1/−1) in each method.", "r²SCAN+rVV10": 0.57, "HSE06": 0.69, "DD-RSH-CAM": 0.76}], "agreement": {"margin": 0.05, "all methods": {"on_each_member's_sign": {"agree": 1, "disagree": 0, "too_close_to_tell": 2}, "on_each_pair's_order": {"agree": 2, "disagree": 0, "too_close_to_tell": 1}}, "DD-RSH-CAM against r²SCAN+rVV10": {"on_each_member's_sign": {"agree": 1, "disagree": 0, "too_close_to_tell": 2}, "on_each_pair's_order": {"agree": 2, "disagree": 0, "too_close_to_tell": 1}, "mean_difference": 0.0633, "mean_absolute_difference_as_percent_of_the_mean_size": 33.3, "mean_absolute_difference_in_changes_between_members_as_percent_of_their_mean_size": 33.3}, "HSE06 against r²SCAN+rVV10": {"on_each_member's_sign": {"agree": 1, "disagree": 0, "too_close_to_tell": 1}, "on_each_pair's_order": {"agree": 1, "disagree": 0}, "mean_difference": 0.08, "mean_absolute_difference_as_percent_of_the_mean_size": 28.1, "mean_absolute_difference_in_changes_between_members_as_percent_of_their_mean_size": 14.0}}}, {"quantity": "formation energy from the elements at 0 K, with the Fermi level in mid-gap, in eV", "methods_and_checks": ["The guest comes from its element at 0 K, and any atom that it replaces returns to its own, so no compound limits their chemical potentials. The Fermi level is in the middle of HSE06's gap, and each method has its own lowest charge there. The elements have r²SCAN's structures and magnetic orders in each method, but for weak moments and moves worth under 0.05 eV, and any change that r²SCAN found in a larger supercell is added in each. Unless it's noted otherwise, the r²SCAN and rev-vdW-DF2 values are VASP's, shifted by our DFT code's difference from it on single points in r²SCAN. The HSE06 value comes from the same code and supercells as its levels, with no dispersion forces. The rev-vdW-DF2 value comes from single points in VASP on r²SCAN's structures and spins, at each charge within 0.5 eV of the lowest in r²SCAN. HSE06's and rev-vdW-DF2's formation energies haven't been checked against measurements."], "members": [{"member": "As2Te3 (C2/m)", "r²SCAN+rVV10": -0.51, "HSE06": -0.55, "rev-vdW-DF2": -0.28}, {"member": "As2Se3 (C2/m)", "r²SCAN+rVV10": -0.94, "rev-vdW-DF2": -0.44}, {"member": "As2Se3 (P2_1/c)", "r²SCAN+rVV10": -0.17, "HSE06": -0.14, "rev-vdW-DF2": 0.1}], "agreement": {"margin": 0.1, "all methods": {"on_each_member's_sign": {"agree": 2, "disagree": 0, "too_close_to_tell": 1}, "on_each_pair's_order": {"agree": 3, "disagree": 0}}, "rev-vdW-DF2 against r²SCAN+rVV10": {"on_each_member's_sign": {"agree": 2, "disagree": 0, "too_close_to_tell": 1}, "on_each_pair's_order": {"agree": 3, "disagree": 0}, "mean_difference": 0.333, "mean_absolute_difference_as_percent_of_the_mean_size": 61.7, "mean_absolute_difference_in_changes_between_members_as_percent_of_their_mean_size": 35.1}, "HSE06 against r²SCAN+rVV10": {"on_each_member's_sign": {"agree": 2, "disagree": 0}, "on_each_pair's_order": {"agree": 1, "disagree": 0}, "mean_difference": -0.005, "mean_absolute_difference_as_percent_of_the_mean_size": 10.3, "mean_absolute_difference_in_changes_between_members_as_percent_of_their_mean_size": 20.6}}}]}